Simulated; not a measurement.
{"material": "amorphous SiO₂/largely crystalline HfO₂ with an oxide layer of 50% Hg and 50% Yb", "family": "dipole layers between amorphous silica and largely crystalline hafnia", "design": {"dopant": "Yb", "codopant": "Hg", "share": 50}, "added_cations_1e14_per_cm2": {"Hg": 3.63, "Yb": 3.63}, "method": "Learned potentials made this structure. NEP89 quenched the two films, and PET-MAD relaxed them, and then, with every mass set to 25 u, melted the middle of the stack at 5000 K, held it at 3200 K for 4.5 ps, cooled it to 1400 K in 9 ps and then to 100 K, and relaxed it. r²SCAN in VASP at 420 eV (PAW, Γ point, dipole correction) then relaxed it for up to 12 steps, towards 0.12 eV/Å. Atoms tagged 0 stayed where the potentials put them, and those tagged 2 moved as one body. A threshold shift is the vacuum step of a blank, which is the same stack with a layer of HfO₂, less this stack's. The learned potential is poor for open 4f shells, so it melted Lu in place of Yb, and only the DFT relaxation tells the two apart. There Yb is trivalent, with its 4f electrons held in the core, so their levels are left out of the gap. Our DFT code has no PAW file of Eu, Gd or Yb with 4f in the core, so VASP calculated these cells. The undoped ones are our DFT code's.", "check_against_measurements": "This method missed its check: for six elements, differences between mean shifts were 0.32 V off, where 0.25 was allowed and predicting no change gives 0.44. That supports a large change's direction, and not its size. The other quantities are unchecked. No measured shift was compared for Hg. No measured shift was compared for Yb.", "limits": "There is no silicon channel, gate metal or fixed charge, and the layer was put at the interface by hand. The potentials have no explicit long-range electrostatics. PET-MAD's energies favour large dipoles more than r²SCAN's do, so it probably exaggerates differences between layers. The slab's free faces can set its gap. The melt's height is fixed by an assumed volume for each oxide, which the added thickness mostly repeats.", "note": "This is one small glass. Its step scatters from glass to glass by 0.6 to 1.2 V, depending on the layer, so only the mean of many is a prediction. A state's shares are of its weight inside VASP's PAW spheres, and another division would give other shares.", "zero_of_the_shifts": "The blank only adds HfO₂ to HfO₂, which should shift nothing, yet its vacuum step lies 0.26 ± 0.05 V from that of the stack with no layer, for an unknown cause. So the zero of these shifts is unsure by about that much, and those from the blank were mostly more negative than the measured ones.", "r2SCAN": {"vacuum_step_hafnia_less_silica_eV": -1.125, "slab_gap_eV": 2.025, "highest_filled_state_shares": {"O": 0.9, "Si": 0.0, "Hf": 0.09, "Yb": 0.01, "Hg": 0.0}, "lowest_empty_state_shares": {"O": 0.46, "Si": 0.01, "Hf": 0.04, "Yb": 0.03, "Hg": 0.46}, "threshold_shift_V": 0.358, "largest_force_left_eV_per_angstrom": 0.119, "dopants": {"Hg": {"effective_coordination_number": 2.26, "oxygen_bond_angstrom": 2.082, "share_of_its_oxygens_on_Si": 0.78, "share_of_its_oxygens_on_Hf": 0.33}, "Yb": {"effective_coordination_number": 5.32, "oxygen_bond_angstrom": 2.208, "share_of_its_oxygens_on_Si": 0.52, "share_of_its_oxygens_on_Hf": 0.62}}, "Si_O_Si_bridges": 40, "oxygens_on_one_Si": 16, "O_O_bonds": 0}, "structure_from_the_learned_potentials": {"cell_angstrom": [10.5, 10.5, 29.0], "elements": "O Si Si O O Si Si O O Si O O O O O O Si Si O O O O O Si O O O O O Si O O Si Si Si O O O O O Si O Si O O Si O Si O O O O O O Si Si Si O Si O Si O O O O O Si Si Si O O O O O Hf O O O O O Hf O Hf O Hf O O O O Hf O O O O O Hf O Hf Hf O Hf O O Hf Hf O O O O Hf O O Hf O O Hf Hf O Hf Hf O Hf Hf O O O Hf O O O O Hf O Hf O O Hf Hf O O O O O O Yb Yb Hg O O Hg O O Hg O O O O O Hg O Yb Yb", "tags": "100010010110110111110011000011111010011100101100100110011100101100100111222212212121221211222221122221211212112212211212111111212112211222111111111111111111111111", "positions_angstrom": [[2.558, 2.044, 10.487], [0.858, 0.258, 6.523], [0.683, 7.931, 6.175], [0.767, 7.976, 7.805], [5.101, 4.772, 15.601], [5.648, 7.048, 6.429], [1.409, 3.101, 6.588], [5.512, 7.348, 15.46], [6.904, 7.275, 5.377], [2.484, 2.522, 12.061], [0.116, 8.285, 11.754], [8.52, 2.298, 8.05], [3.862, 3.396, 12.369], [6.831, 0.866, 13.029], [2.857, 6.079, 7.894], [2.504, 1.114, 12.898], [1.543, 6.717, 14.6], [9.694, 4.59, 14.846], [8.19, 7.798, 10.818], [2.087, 8.92, 9.962], [10.346, 3.455, 6.33], [1.143, 9.414, 5.641], [2.646, 3.081, 15.478], [9.327, 8.91, 10.951], [4.306, 6.373, 5.773], [8.108, 4.556, 6.829], [7.948, 8.412, 7.462], [8.141, 2.042, 5.577], [8.671, 10.114, 11.746], [8.057, 2.874, 9.54], [7.423, 1.722, 10.526], [1.601, 6.354, 10.314], [4.695, 6.139, 14.781], [8.178, 8.204, 5.841], [8.002, 1.049, 11.93], [1.36, 10.481, 8.046], [1.685, 6.778, 5.647], [4.189, 2.35, 8.415], [6.229, 9.622, 9.422], [1.561, 6.569, 12.97], [8.206, 0.493, 6.131], [6.148, 6.028, 7.578], [9.892, 3.362, 12.05], [6.993, 0.261, 7.226], [0.327, 5.763, 15.099], [0.708, 6.759, 11.594], [1.627, 2.932, 8.175], [8.802, 3.104, 6.654], [9.944, 9.456, 9.562], [5.395, 8.51, 7.159], [6.852, 3.969, 9.08], [9.857, 5.892, 11.352], [4.252, 6.662, 10.19], [9.749, 0.4, 6.645], [2.838, 5.842, 6.3], [2.903, 2.925, 9.165], [8.369, 6.189, 10.697], [7.157, 5.418, 11.372], [6.639, 9.308, 7.894], [1.596, 1.596, 5.955], [1.18, 2.622, 16.126], [2.412, 4.269, 6.015], [4.839, 5.956, 13.226], [9.279, 3.484, 10.484], [9.667, 7.594, 5.651], [8.064, 9.692, 5.136], [2.975, 6.016, 9.505], [0.899, 9.18, 8.896], [7.376, 5.182, 8.146], [8.447, 5.948, 9.072], [1.033, 3.307, 12.134], [3.26, 4.394, 9.801], [4.491, 6.55, 22.053], [4.161, 8.3, 23.864], [3.013, 10.05, 23.438], [6.97, 4.8, 23.817], [10.244, 9.79, 17.821], [9.414, 8.303, 23.861], [7.013, 10.054, 21.858], [10.408, 3.222, 15.373], [0.349, 1.3, 22.331], [3.077, 1.701, 19.544], [5.606, 4.799, 22.339], [9.423, 4.344, 13.262], [3.016, 3.05, 23.435], [1.718, 4.806, 23.814], [5.202, 10.164, 18.362], [7.019, 6.544, 21.856], [8.262, 0.796, 19.609], [8.636, 3.202, 19.755], [4.489, 3.05, 22.045], [4.487, 10.053, 22.053], [9.74, 6.554, 22.048], [1.716, 1.3, 23.804], [9.414, 4.806, 23.864], [3.718, 10.301, 19.659], [3.137, 8.48, 20.08], [8.269, 6.55, 23.441], [5.604, 1.302, 22.342], [9.412, 1.296, 23.859], [8.267, 3.051, 23.446], [2.798, 9.679, 17.696], [1.763, 3.054, 21.851], [1.542, 3.032, 19.63], [4.868, 3.059, 19.584], [7.019, 3.051, 21.86], [5.438, 1.107, 20.3], [9.739, 3.054, 22.056], [0.262, 1.457, 20.163], [10.134, 6.54, 19.382], [9.733, 10.05, 22.043], [6.972, 8.3, 23.81], [3.094, 6.565, 19.829], [1.763, 10.047, 21.851], [1.768, 6.55, 21.851], [9.854, 10.008, 19.704], [6.775, 0.27, 14.949], [4.158, 1.305, 23.864], [1.194, 9.635, 16.61], [3.016, 6.549, 23.439], [4.821, 3.257, 17.624], [6.83, 9.829, 19.588], [6.784, 6.527, 19.513], [4.938, 10.19, 15.466], [0.216, 4.498, 20.181], [9.402, 6.941, 17.686], [0.354, 4.804, 22.337], [6.79, 5.615, 17.694], [1.72, 8.302, 23.808], [1.398, 3.238, 17.621], [0.342, 8.278, 20.264], [8.267, 10.05, 23.44], [6.97, 1.304, 23.819], [7.084, 3.775, 17.05], [5.734, 8.223, 20.32], [4.16, 4.796, 23.858], [0.353, 8.304, 22.333], [5.602, 8.302, 22.339], [6.748, 2.22, 15.591], [8.391, 8.563, 19.837], [5.512, 5.015, 20.235], [1.35, 8.212, 15.192], [1.52, 6.332, 18.712], [8.392, 5.313, 19.888], [4.724, 8.45, 17.136], [3.362, 4.707, 17.148], [3.738, 1.308, 15.591], [1.174, 1.007, 15.989], [8.31, 4.966, 15.591], [5.098, 0.744, 9.088], [6.816, 3.082, 19.025], [8.926, 3.329, 17.867], [5.274, 3.13, 14.026], [4.133, 6.582, 18.111], [3.136, 4.328, 19.506], [3.015, 6.198, 15.217], [9.224, 1.945, 12.496], [6.699, 8.161, 18.004], [2.292, 10.134, 11.519], [7.844, 9.302, 15.481], [5.092, 5.192, 11.351], [7.788, 7.226, 16.398]]}, "structure_after_r2SCAN": {"cell_angstrom": [10.5, 10.5, 29.0], "elements": "O Si Si O O Si Si O O Si O O O O O O Si Si O O O O O Si O O O O O Si O O Si Si Si O O O O O Si O Si O O Si O Si O O O O O O Si Si Si O Si O Si O O O O O Si Si Si O O O O O Hf O O O O O Hf O Hf O Hf O O O O Hf O O O O O Hf O Hf Hf O Hf O O Hf Hf O O O O Hf O O Hf O O Hf Hf O Hf Hf O Hf Hf O O O Hf O O O O Hf O Hf O O Hf Hf O O O O O O Yb Yb Hg O O Hg O O Hg O O O O O Hg O Yb Yb", "tags": "100010010110110111110011000011111010011100101100100110011100101100100111222212212121221211222221122221211212112212211212111111212112211222111111111111111111111111", "positions_angstrom": [[2.21, 2.054, 10.548], [0.858, 0.258, 6.523], [0.683, 7.931, 6.175], [0.767, 7.976, 7.805], [4.661, 4.601, 15.561], [5.648, 7.048, 6.429], [1.409, 3.101, 6.588], [5.073, 7.215, 15.366], [6.904, 7.275, 5.377], [2.187, 2.466, 12.139], [0.055, 8.273, 11.72], [8.52, 2.298, 8.05], [3.575, 3.332, 12.376], [6.531, 0.618, 12.846], [2.857, 6.079, 7.894], [2.284, 1.049, 12.958], [1.159, 6.58, 14.556], [9.24, 4.544, 14.791], [8.107, 7.87, 10.802], [2.097, 8.896, 9.945], [10.346, 3.455, 6.33], [1.143, 9.414, 5.641], [2.112, 2.952, 15.327], [9.285, 8.941, 10.922], [4.306, 6.373, 5.773], [8.108, 4.556, 6.829], [7.948, 8.412, 7.462], [8.141, 2.042, 5.577], [8.712, 10.185, 11.712], [7.992, 2.829, 9.528], [7.299, 1.666, 10.46], [1.474, 6.347, 10.266], [4.292, 5.961, 14.734], [8.178, 8.204, 5.841], [7.79, 0.977, 11.898], [1.36, 10.481, 8.046], [1.685, 6.778, 5.647], [4.148, 2.307, 8.724], [6.262, 9.538, 9.441], [1.306, 6.417, 12.944], [8.206, 0.493, 6.131], [6.148, 6.028, 7.578], [9.615, 3.325, 12.114], [6.993, 0.261, 7.226], [-0.053, 5.637, 15.077], [0.561, 6.716, 11.544], [1.627, 2.932, 8.175], [8.802, 3.104, 6.654], [9.94, 9.467, 9.542], [5.395, 8.51, 7.159], [6.852, 3.969, 9.08], [9.699, 5.898, 11.302], [4.149, 6.646, 10.207], [9.749, 0.4, 6.645], [2.838, 5.842, 6.3], [2.779, 2.895, 9.288], [8.228, 6.255, 10.681], [6.99, 5.508, 11.328], [6.639, 9.308, 7.894], [1.596, 1.596, 5.955], [0.649, 2.481, 15.95], [2.412, 4.269, 6.015], [4.494, 5.818, 13.178], [9.173, 3.416, 10.51], [9.667, 7.594, 5.651], [8.064, 9.692, 5.136], [2.875, 6.013, 9.507], [0.899, 9.18, 8.896], [7.376, 5.182, 8.146], [8.394, 5.995, 9.07], [0.742, 3.218, 12.3], [3.131, 4.392, 9.854], [3.842, 6.41, 21.842], [3.512, 8.159, 23.653], [2.364, 9.91, 23.227], [6.321, 4.66, 23.607], [9.667, 9.703, 17.658], [8.765, 8.163, 23.65], [6.364, 9.913, 21.648], [9.858, 3.114, 15.255], [-0.3, 1.16, 22.121], [2.424, 1.521, 19.418], [4.957, 4.659, 22.129], [9.076, 4.416, 13.179], [2.367, 2.909, 23.225], [1.069, 4.665, 23.603], [4.568, 10.018, 18.184], [6.37, 6.404, 21.646], [7.608, 0.635, 19.368], [8.036, 3.097, 19.585], [3.84, 2.91, 21.834], [3.838, 9.913, 21.843], [9.091, 6.413, 21.837], [1.068, 1.16, 23.593], [8.764, 4.665, 23.654], [3.083, 10.139, 19.478], [2.48, 8.325, 19.884], [7.62, 6.41, 23.23], [4.955, 1.162, 22.132], [8.762, 1.156, 23.649], [7.618, 2.911, 23.235], [2.193, 9.58, 17.526], [1.114, 2.914, 21.641], [0.935, 2.873, 19.454], [4.265, 2.902, 19.414], [6.37, 2.91, 21.649], [4.819, 0.975, 20.102], [9.09, 2.914, 21.845], [-0.411, 1.335, 19.969], [9.581, 6.372, 19.213], [9.084, 9.91, 21.832], [6.323, 8.16, 23.599], [2.564, 6.416, 19.67], [1.114, 9.907, 21.64], [1.119, 6.41, 21.641], [9.201, 9.867, 19.522], [6.306, 0.102, 14.782], [3.509, 1.164, 23.653], [0.605, 9.528, 16.448], [2.366, 6.409, 23.228], [4.171, 3.018, 17.463], [6.196, 9.692, 19.399], [6.188, 6.418, 19.35], [4.487, 10.025, 15.314], [-0.415, 4.327, 19.99], [8.879, 6.836, 17.532], [-0.295, 4.664, 22.126], [6.27, 5.512, 17.552], [1.071, 8.162, 23.597], [0.845, 3.078, 17.457], [-0.316, 8.143, 20.067], [7.618, 9.909, 23.229], [6.321, 1.164, 23.608], [6.509, 3.687, 16.912], [5.066, 8.08, 20.122], [3.511, 4.656, 23.648], [-0.296, 8.164, 22.122], [4.953, 8.161, 22.129], [6.276, 2.074, 15.431], [7.731, 8.435, 19.689], [4.874, 4.894, 20.042], [0.935, 8.086, 15.091], [0.967, 6.15, 18.587], [7.788, 5.191, 19.711], [4.139, 8.302, 16.979], [2.778, 4.544, 17.017], [3.265, 1.166, 15.624], [0.606, 0.871, 15.792], [7.819, 4.916, 15.463], [5.006, 0.604, 9.234], [6.209, 2.999, 18.844], [8.336, 3.225, 17.704], [4.9, 2.897, 13.958], [3.578, 6.427, 17.957], [2.534, 4.154, 19.333], [2.62, 6.062, 15.175], [8.819, 1.996, 12.613], [6.107, 8.049, 17.839], [2.197, 10.076, 11.556], [7.394, 9.193, 15.351], [4.942, 5.126, 11.328], [7.25, 7.124, 16.27]]}, "run_times": ["melt and quench of 2 cells with the learned potential PET-MAD, 64 runs (162 atoms): 2,066 to 5,110 s each on 4 vCPUs (AMD EPYC, Intel Xeon).", "r²SCAN relaxation in VASP, 114 runs (162 atoms): 1,235 to 19,064 s each on 16 vCPUs (AMD EPYC, Intel Xeon).", "HSE06 single point in VASP, 3 runs (162 atoms): 1,603 to 1,974 s each on 16 vCPUs (AMD EPYC)."]}